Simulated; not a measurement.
{"formula": "FeGe4P4", "space_group": "P1", "property": "electronic permittivity and Born charges", "method": {"name": "HSE06 perturbation theory, with the ions held, on the structure from r²SCAN", "program": "dft", "known_error": "In our tests of HSE06 on 19 crystals without moments, the electronic permittivity was typically 2% from the measured one, and at worst 35% too low."}, "notes": ["The indices and the reflectance, at normal incidence, hold well below the gap and above the vibrations, and the polarisability is by Clausius and Mossotti's relation. A single permittivity is a mean over directions, and the single index and the reflectance follow from the mean electronic permittivity. The principal indices are listed lowest first, and the birefringence is their spread.", "Tensors have x along a and y in the plane of a and b, and a Born tensor is that of the atom at its site's listed position, with a row for each direction of the field. An element's sites are numbered in the structure's order.", "The structure's stability wasn't tested in HSE06.", "The remaining notes are on the crystal's structure and ground state.", "r²SCAN puts the magnetic metals Cr, Fe and Co too low in energy beside many of their compounds, so one that has been made can seem unstable, most of all where that element is among its competing phases."], "caution": "Some of these results are doubtful; see the notes after them.", "structure": {"cell": {"a": 5.015, "b": 5.696, "c": 6.232, "alpha": 85.43, "beta": 68.57, "gamma": 70.45}, "sites": [["Fe", "1a", 0, 0, 0], ["Ge", "1a", 0.2385, 0.3273, 0.4275], ["Ge", "1a", 0.3456, 0.5839, 0.8851], ["Ge", "1a", 0.6757, 0.7654, 0.2153], ["Ge", "1a", 0.8419, 0.963, 0.6921], ["P", "1a", 0.1503, 1.0018, 0.3008], ["P", "1a", 0.3185, 0.2039, 0.7722], ["P", "1a", 0.6429, 0.3807, 0.1135], ["P", "1a", 0.761, 0.6288, 0.5624]], "relaxed_in": "r²SCAN", "starting_structure": "a calculated one from the Alexandria database"}, "values": {"electronic_permittivity": 14.2, "refractive_index": 3.76, "principal_refractive_indices": [3.664, 3.753, 3.867], "birefringence": 0.202, "reflectance_below_the_gap": 0.336, "electronic_polarisability_Å3_per_formula_unit": 30.3, "electronic_permittivity_tensor": [[14.4, 0, -0.6], [0, 14.0, 0.4], [-0.6, 0.4, 14.1]], "born_charges_e": [{"site": "Fe", "mean": -4.73, "tensor": [[-5.19, 0.91, 0.62], [0.6, -3.87, -0.06], [0.45, 0.05, -5.12]]}, {"site": "Ge1", "mean": 1.52, "tensor": [[1.48, -0.44, 0.23], [-0.07, 1.71, 0.06], [-0.35, 0.23, 1.38]]}, {"site": "Ge2", "mean": 2.06, "tensor": [[2.22, -0.25, -0.65], [0.21, 1.57, -0.08], [-0.17, -0.07, 2.39]]}, {"site": "Ge3", "mean": 1.99, "tensor": [[2.05, 0.04, 0.51], [-0.36, 1.87, -0.14], [0.05, -0.2, 2.06]]}, {"site": "Ge4", "mean": 1.94, "tensor": [[2.08, 0.09, -0.54], [-0.25, 1.76, 0.15], [0.05, 0.14, 1.98]]}, {"site": "P1", "mean": -0.44, "tensor": [[-0.42, -0.13, 0.49], [-0.12, -0.48, -0.01], [0.49, -0.19, -0.42]]}, {"site": "P2", "mean": -0.33, "tensor": [[-0.4, 0.16, -0.32], [0.15, -0.45, -0.29], [-0.27, -0.19, -0.14]]}, {"site": "P3", "mean": -0.17, "tensor": [[-0.06, -0.43, -0.49], [-0.33, -0.44, 0.43], [-0.33, 0.22, -0.01]]}, {"site": "P4", "mean": -1.85, "tensor": [[-1.75, 0.05, 0.16], [0.17, -1.67, -0.06], [0.07, -0.02, -2.13]]}]}, "ground_state": {"method": "r²SCAN", "program": "dft", "energy_above_hull_meV_per_atom": 72, "magnetic_order": "none"}, "notes_on_the_results": {"notes": ["Where the gap without exact exchange is narrow or closed, as it is here, HSE06's electronic permittivity can be far off.", "The remaining notes are on the crystal's structure and ground state.", "At its size, the gap in r²SCAN is typically 20 to 40% too narrow, by our tests, and can be under half the real one."]}, "run_times": {"this_property": ["HSE06 single point (9 atoms, 60 k-points): 16 s on 16 vCPUs (AMD EPYC).", "HSE06 DFPT permittivity and Born charges with their ground state (9 atoms, 60 k-points, further k-points of its own for the field's response): 8.2 min on 16 vCPUs (Intel Xeon).", "Together these used 2.2 vCPU-hours."]}}